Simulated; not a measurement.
{"material": "amorphous SiO₂/largely crystalline HfO₂ with an oxide layer of 75% Lu and 25% W", "family": "dipole layers between amorphous silica and largely crystalline hafnia", "design": {"dopant": "W", "codopant": "Lu", "share": 75}, "added_cations_1e14_per_cm2": {"Lu": 5.44, "W": 1.81}, "method": "Learned potentials made this structure. NEP89 quenched the two films, and PET-MAD relaxed them, and then, with every mass set to 25 u, melted the middle of the stack at 5000 K, held it at 3200 K for 4.5 ps, cooled it to 1400 K in 9 ps and then to 100 K, and relaxed it. r²SCAN at 500 eV (PAW, Γ point, dipole correction) then relaxed it for up to 12 steps, towards 0.12 eV/Å. Atoms tagged 0 stayed where the potentials put them, and those tagged 2 moved as one body. The undoped stacks' and crystalline oxides' values were calculated beforehand in the DFT code, with the same PAW files. A threshold shift is the vacuum step of a blank, which is the same stack with a layer of HfO₂, less this stack's.", "check_against_measurements": "This method missed its check: for six elements, differences between mean shifts were 0.32 V off, where 0.25 was allowed and predicting no change gives 0.44. That supports a large change's direction, and not its size. The other quantities are unchecked. No measured shift was compared for Lu. No measured shift was compared for W.", "limits": "There is no silicon channel, gate metal or fixed charge, and the layer was put at the interface by hand. The potentials have no explicit long-range electrostatics. PET-MAD's energies favour large dipoles more than r²SCAN's do, so it probably exaggerates differences between layers. The slab's free faces can set its gap. The melt's height is fixed by an assumed volume for each oxide, which the added thickness mostly repeats.", "note": "This is one small glass. Its step scatters from glass to glass by 0.6 to 1.2 V, depending on the layer, so only the mean of many is a prediction. A state's shares are as the DFT code divides it among the atoms, and another division would give other shares.", "zero_of_the_shifts": "The blank only adds HfO₂ to HfO₂, which should shift nothing, yet its vacuum step lies 0.26 ± 0.05 V from that of the stack with no layer, for an unknown cause. So the zero of these shifts is unsure by about that much, and those from the blank were mostly more negative than the measured ones. This layer's mean shift is negative from the blank and positive from the stack with no layer, so the calculation doesn't show which way it moves a threshold.", "threshold_shift_of_all_cells_V": {"mean": -0.104, "standard_error": 0.07, "cells": 127, "mean_from_the_stack_with_no_layer": 0.164}, "r2SCAN": {"vacuum_step_hafnia_less_silica_eV": -2.221, "slab_gap_eV": 3.687, "highest_filled_state_shares": {"Si": 0.04, "O": 0.94, "Hf": 0.0, "Lu": 0.02, "W": 0.0}, "lowest_empty_state_shares": {"Si": 0.0, "O": 0.4, "Hf": 0.59, "Lu": 0.0, "W": 0.01}, "threshold_shift_V": 0.748, "largest_force_left_eV_per_angstrom": 0.105, "dopants": {"Lu": {"effective_coordination_number": 5.56, "oxygen_bond_angstrom": 2.211, "share_of_its_oxygens_on_Si": 0.22, "share_of_its_oxygens_on_Hf": 0.63}, "W": {"effective_coordination_number": 4.15, "oxygen_bond_angstrom": 1.802, "share_of_its_oxygens_on_Si": 0.22, "share_of_its_oxygens_on_Hf": 0.33}}, "Si_O_Si_bridges": 44, "oxygens_on_one_Si": 8, "O_O_bonds": 0}, "structure_from_the_learned_potentials": {"cell_angstrom": [10.5, 10.5, 29.0], "elements": "Si Si O O O O O Si O O Si O O O Si O O O Si O O Si Si O O O O Si O O O O Si O Si O Si O Si O O O O O Si O Si Si Si O O Si Si O O O O O O Si O O O O O Si O Si Si O Si O O O O Hf O Hf Hf Hf O O O O O O Hf Hf Hf O O O Hf Hf Hf O O O O O Hf O O O O Hf Hf O O Hf O Hf O O O Hf Hf O O O Hf Hf O O Hf O Hf Hf O Hf O Hf O O O O O O O O O O O O Lu O Lu O O O O O O O Lu Lu Lu Lu O O W O W O O O O", "tags": "00011101010000001100100100011011000111101101111110000000010110110001011022212212211211211212211211212222111122221212121212111122212211111111222211111111111111111111111", "positions_angstrom": [[7.484, 8.54, 6.064], [7.099, 0.85, 6.053], [1.597, 6.34, 5.722], [5.656, 0.37, 12.02], [3.059, 3.491, 12.193], [7.256, 2.273, 11.024], [4.735, 9.194, 8.731], [2.57, 7.533, 11.044], [6.748, 2.186, 5.186], [8.348, 9.311, 11.374], [2.865, 2.581, 6.189], [6.34, 3.605, 7.297], [8.898, 7.745, 6.111], [1.711, 3.65, 5.752], [1.023, 4.974, 6.364], [5.766, 0.5, 6.953], [5.212, 4.825, 11.672], [8.942, 7.503, 13.265], [5.43, 6.338, 5.828], [4.28, 2.982, 5.549], [7.026, 9.226, 13.557], [6.027, 9.98, 8.203], [9.657, 0.68, 7.883], [1.444, 2.916, 9.991], [5.428, 6.012, 7.443], [2.886, 7.628, 7.679], [1.308, 4.886, 7.966], [5.144, 6.406, 12.205], [1.638, 6.536, 10.141], [9.919, 5.189, 6.172], [6.413, 0.408, 9.48], [3.466, 4.394, 9.663], [6.574, 5.019, 8.08], [10.076, 2.051, 8.677], [5.82, 3.424, 5.756], [10.294, 0.777, 10.949], [7.763, 8.205, 12.472], [4.574, 6.52, 13.686], [4.154, 3.789, 11.013], [6.456, 7.503, 5.398], [4.2, 9.384, 13.704], [9.712, 6.163, 10.82], [7.07, 8.876, 7.612], [0.09, 8.546, 10.339], [7.859, 3.752, 10.778], [6.996, 4.533, 9.62], [10.468, 2.252, 10.204], [5.626, 10.063, 13.422], [5.992, 1.309, 10.752], [3.097, 2.569, 7.789], [2.08, 8.963, 5.593], [1.762, 10.338, 6.423], [2.645, 7.499, 6.074], [8.332, 1.097, 7.073], [2.472, 10.2, 7.867], [7.482, 9.965, 5.253], [10.321, 6.966, 8.122], [2.657, 8.88, 10.132], [4.007, 6.961, 5.385], [0.093, 6.981, 9.77], [1.885, 7.577, 12.534], [2.395, 1.121, 5.668], [9.195, 10.076, 8.941], [4.759, 2.347, 10.568], [0.201, 0.15, 6.753], [9.241, 6.435, 7.001], [7.943, 5.784, 7.693], [9.612, 9.813, 10.48], [3.154, 8.936, 8.601], [9.464, 3.413, 10.732], [2.269, 3.706, 8.794], [5.884, 4.93, 5.1], [5.643, 4.346, 21.883], [5.645, 7.847, 21.877], [8.171, 0.853, 22.078], [2.98, 6.075, 18.32], [8.168, 7.851, 22.074], [4.386, 0.846, 23.461], [5.389, 0.825, 19.807], [9.636, 4.349, 23.473], [2.916, 7.843, 22.068], [7.096, 4.323, 18.304], [9.585, 6.049, 16.954], [0.396, 0.859, 21.879], [1.214, 7.883, 17.975], [1.66, 6.178, 20.13], [4.388, 4.344, 23.466], [5.46, 4.275, 19.664], [7.951, 2.338, 18.361], [5.676, 2.598, 23.84], [4.371, 6.027, 19.925], [0.392, 4.347, 21.89], [9.636, 7.85, 23.462], [5.324, 7.864, 19.701], [0.392, 4.382, 19.8], [3.237, 2.592, 23.895], [2.02, 3.276, 15.964], [4.237, 2.471, 19.585], [0.428, 9.601, 23.824], [6.763, 2.566, 20.232], [1.805, 9.597, 22.356], [0.394, 7.845, 21.879], [2.92, 0.85, 22.07], [3.238, 9.594, 23.882], [9.639, 2.948, 19.334], [0.292, 1.05, 19.745], [10.192, 7.915, 16.551], [6.677, 7.632, 18.168], [8.487, 6.105, 23.894], [9.64, 0.851, 23.464], [5.647, 0.857, 21.881], [1.801, 2.597, 22.369], [4.238, 2.833, 14.616], [5.676, 9.598, 23.828], [1.579, 2.701, 20.229], [7.052, 6.099, 22.366], [8.028, 6.156, 18.55], [8.168, 4.35, 22.086], [1.447, 1.063, 18.174], [3.238, 6.1, 23.892], [0.948, 5.081, 15.934], [7.055, 9.601, 22.365], [9.229, 8.076, 18.61], [3.939, 7.804, 18.16], [0.294, 7.735, 19.791], [4.073, 4.376, 18.051], [4.385, 7.844, 23.456], [1.8, 6.094, 22.368], [8.489, 9.6, 23.892], [2.84, 2.636, 17.951], [0.427, 6.101, 23.84], [7.052, 2.601, 22.371], [1.356, 4.535, 18.039], [6.509, 0.847, 18.147], [6.858, 6.087, 20.24], [9.037, 0.55, 19.039], [6.741, 9.531, 20.219], [9.582, 5.929, 19.857], [1.156, 9.61, 20.118], [8.849, 9.39, 16.246], [8.489, 2.599, 23.9], [5.676, 6.098, 23.833], [0.428, 2.596, 23.843], [2.917, 4.346, 22.084], [2.714, 9.645, 18.019], [2.006, 1.548, 13.917], [2.948, 7.597, 14.532], [2.575, 9.314, 15.908], [4.2, 9.737, 19.698], [9.746, 4.664, 14.432], [2.61, 6.118, 16.302], [6.577, 7.205, 11.952], [8.402, 2.026, 16.521], [3.778, 1.079, 17.192], [7.764, 9.566, 18.25], [0.068, 6.327, 12.83], [7.908, 0.554, 15.164], [3.591, 0.505, 15.14], [1.699, 4.86, 13.984], [8.478, 2.047, 13.744], [8.234, 3.806, 13.921], [0.628, 7.087, 15.009], [2.659, 3.191, 13.998], [4.095, 7.039, 11.13], [5.813, 0.53, 14.748], [6.974, 4.156, 15.007], [7.786, 4.498, 12.266]]}, "structure_after_r2SCAN": {"cell_angstrom": [10.5, 10.5, 29.0], "elements": "Si Si O O O O O Si O O Si O O O Si O O O Si O O Si Si O O O O Si O O O O Si O Si O Si O Si O O O O O Si O Si Si Si O O Si Si O O O O O O Si O O O O O Si O Si Si O Si O O O O Hf O Hf Hf Hf O O O O O O Hf Hf Hf O O O Hf Hf Hf O O O O O Hf O O O O Hf Hf O O Hf O Hf O O O Hf Hf O O O Hf Hf O O Hf O Hf Hf O Hf O Hf O O O O O O O O O O O O Lu O Lu O O O O O O O Lu Lu Lu Lu O O W O W O O O O", "tags": "00011101010000001100100100011011000111101101111110000000010110110001011022212212211211211212211211212222111122221212121212111122212211111111222211111111111111111111111", "positions_angstrom": [[7.484, 8.54, 6.064], [7.099, 0.85, 6.053], [1.597, 6.34, 5.722], [5.643, 0.482, 11.938], [3.098, 3.576, 12.113], [7.326, 2.317, 10.934], [4.735, 9.194, 8.731], [2.519, 7.571, 11.025], [6.748, 2.186, 5.186], [8.322, 9.411, 11.374], [2.865, 2.581, 6.189], [6.34, 3.605, 7.297], [8.898, 7.745, 6.111], [1.711, 3.65, 5.752], [1.023, 4.974, 6.364], [5.766, 0.5, 6.953], [5.219, 4.927, 11.635], [8.864, 7.582, 13.247], [5.43, 6.338, 5.828], [4.28, 2.982, 5.549], [6.946, 9.328, 13.511], [6.027, 9.98, 8.203], [9.657, 0.68, 7.883], [1.478, 2.916, 9.973], [5.428, 6.012, 7.443], [2.886, 7.628, 7.679], [1.308, 4.886, 7.966], [5.112, 6.503, 12.152], [1.525, 6.527, 10.241], [9.919, 5.189, 6.172], [6.434, 0.432, 9.448], [3.472, 4.462, 9.604], [6.574, 5.019, 8.08], [10.076, 2.051, 8.677], [5.82, 3.424, 5.756], [10.316, 0.804, 10.949], [7.702, 8.304, 12.442], [4.53, 6.672, 13.621], [4.197, 3.884, 10.941], [6.456, 7.503, 5.398], [4.14, 9.56, 13.634], [9.549, 6.207, 10.737], [7.07, 8.876, 7.612], [0.042, 8.55, 10.386], [7.918, 3.808, 10.724], [6.995, 4.564, 9.609], [10.498, 2.273, 10.19], [5.576, 10.196, 13.337], [6.031, 1.398, 10.67], [3.097, 2.569, 7.789], [2.08, 8.963, 5.593], [1.762, 10.338, 6.423], [2.645, 7.499, 6.074], [8.332, 1.097, 7.073], [2.472, 10.2, 7.867], [7.482, 9.965, 5.253], [10.321, 6.966, 8.122], [2.588, 8.895, 10.098], [4.007, 6.961, 5.385], [0.014, 7.007, 9.758], [1.862, 7.705, 12.507], [2.395, 1.121, 5.668], [9.209, 10.077, 8.943], [4.825, 2.461, 10.478], [0.201, 0.15, 6.753], [9.241, 6.435, 7.001], [7.943, 5.784, 7.693], [9.607, 9.858, 10.488], [3.154, 8.936, 8.601], [9.522, 3.466, 10.704], [2.282, 3.717, 8.774], [5.884, 4.93, 5.1], [5.381, 4.605, 21.547], [5.383, 8.105, 21.541], [7.908, 1.112, 21.741], [2.738, 6.319, 18.076], [7.905, 8.11, 21.738], [4.124, 1.105, 23.124], [5.128, 1.081, 19.428], [9.374, 4.608, 23.136], [2.654, 8.102, 21.732], [6.84, 4.575, 17.99], [9.262, 6.283, 16.679], [0.134, 1.118, 21.543], [0.961, 8.012, 17.676], [1.388, 6.413, 19.847], [4.126, 4.603, 23.13], [5.219, 4.527, 19.365], [7.711, 2.609, 18.02], [5.414, 2.857, 23.504], [4.125, 6.277, 19.65], [0.13, 4.605, 21.553], [9.374, 8.108, 23.125], [5.082, 8.114, 19.399], [0.096, 4.639, 19.49], [2.975, 2.851, 23.559], [1.874, 3.44, 15.807], [3.994, 2.747, 19.427], [0.166, 9.86, 23.487], [6.53, 2.802, 19.895], [1.542, 9.856, 22.02], [0.132, 8.104, 21.543], [2.658, 1.108, 21.734], [2.975, 9.853, 23.545], [9.369, 3.184, 19.057], [0.003, 1.299, 19.404], [9.95, 8.084, 16.248], [6.402, 7.883, 17.829], [8.224, 6.363, 23.558], [9.378, 1.109, 23.128], [5.385, 1.115, 21.545], [1.538, 2.855, 22.033], [4.149, 3.004, 14.614], [5.414, 9.856, 23.492], [1.346, 2.955, 19.853], [6.79, 6.358, 22.03], [7.75, 6.414, 18.205], [7.906, 4.609, 21.75], [1.141, 1.295, 17.841], [2.976, 6.358, 23.556], [0.823, 5.252, 15.701], [6.793, 9.86, 22.028], [8.962, 8.331, 18.319], [3.672, 8.057, 17.917], [0.015, 7.962, 19.473], [3.806, 4.583, 17.829], [4.123, 8.103, 23.12], [1.538, 6.353, 22.032], [8.227, 9.859, 23.556], [2.575, 2.857, 17.82], [0.165, 6.36, 23.504], [6.79, 2.859, 22.035], [1.096, 4.803, 17.763], [6.301, 1.123, 17.767], [6.603, 6.36, 19.918], [8.769, 0.806, 18.682], [6.5, 9.8, 19.878], [9.304, 6.171, 19.529], [0.899, 9.85, 19.77], [8.701, 9.648, 15.994], [8.226, 2.858, 23.564], [5.414, 6.357, 23.496], [0.166, 2.855, 23.507], [2.655, 4.604, 21.747], [2.423, 9.875, 17.847], [1.98, 1.668, 13.792], [2.9, 7.798, 14.444], [2.451, 9.553, 15.752], [3.954, 9.975, 19.478], [9.64, 4.824, 14.362], [2.517, 6.271, 16.064], [6.525, 7.322, 11.883], [8.323, 2.418, 16.19], [3.605, 1.26, 17.199], [7.496, 9.799, 17.913], [0.023, 6.438, 12.694], [7.858, 0.809, 14.943], [3.56, 0.706, 15.075], [1.573, 4.946, 13.771], [8.444, 2.197, 13.477], [8.148, 3.929, 13.844], [0.541, 7.229, 14.838], [2.603, 3.324, 13.887], [4.041, 7.076, 11.064], [5.764, 0.718, 14.619], [6.776, 4.282, 14.786], [7.789, 4.601, 12.177]]}, "run_times": ["melt and quench of 2 cells with the learned potential PET-MAD, 64 runs (167 atoms): 3,317 to 6,830 s each on 4 vCPUs (AMD EPYC).", "r²SCAN relaxation, 128 runs (167 atoms): 148 to 882 s each on 16 vCPUs (AMD EPYC, Intel Xeon).", "HSE06 single point, 4 runs (167 atoms): 535 to 853 s each on 16 vCPUs (AMD EPYC, Intel Xeon)."]}